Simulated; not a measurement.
{"material": "amorphous Y₀.₈Al₀.₂O₁.₅ on Ge", "family": "amorphous insulators on silicon, germanium and other cubic channels", "design": {"channel": "Ge", "host": "Y", "guest": "Al", "share": 0.2, "nitrogen": 0}, "what": "one periodic stack of amorphous Y₀.₈Al₀.₂O₁.₅ and Ge(001), with two interfaces", "formula": "Al10Y40Ge88O91", "method": "A stack is periodic, with two abrupt interfaces on Ge(001), and has no native oxide, interlayer, hydrogen or fixed charge. The insulator has just enough extra anions to take the electrons of the faces' cut bonds. The insulator was melted and quenched between the faces by the learned potential PET-MAD, with every mass set to 25 u, under restraints that keep the channel whole, its back bonds free of anions, the anions apart and the film unpolarised. Then r²SCAN relaxed it for up to about eight steps at one k-point, with the channel's inner planes held, and lined up the two sides by the potentials at their atoms. The insulator's edges are medians over 6 cells of the glass alone, which PET-MAD quenched and r²SCAN relaxed. They are from PBE0 with 1/ε∞ of exact exchange, in one snapshot of PET-MAD's zero-point and 300 K vibrations. The channel's edges are HSE06's at r²SCAN's lattice, with the valence edge raised as spin–orbit coupling raises r²SCAN's. The code is our DFT code, but for the channel's lattice and spin–orbit shift and the glass's ε∞, which are VASP's.", "check_against_measurements": {"summary": "This method failed its check, against internal photoemission from one group on 12 channels and photoemission from seven groups on silicon. Between channels, a change in the insulator's conduction edge over the channel's valence edge was 0.68 eV off (root mean square), where 0.5 was allowed and predicting no change gives 0.70. A change of insulator was 0.69 eV off for electrons, against 0.64, and 0.87 for holes, against 0.92. Without silica, both were about twice as far off as predicting no change. Against internal photoemission, the conduction edges of insulators other than silica lay 0.5 eV too low on silicon, on average, and 0.5 eV too high on germanium. Barriers for holes were 0.7 eV too high on average, and Al₂O₃'s and HfO₂'s on silicon 0.9 to 2.3 eV too high. Nine of the alloy channels weren't compared, SiGe among them. The channel's gap, which the barrier for electrons subtracts, is unchecked, as are the density, the permittivity and the bonds.", "properties": {}}, "caveats": ["The potential feels no long-range field, and it sets where the ions near the interface end up, and so the interface's dipole. Melting eight pairs again in r²SCAN moved their mean barriers by up to 0.7 eV, and the standard errors leave that out.", "A stack has a gap if r²SCAN gives it over 0.3 eV at its one k-point. The others are averaged in, and the mean is unsound if they are the majority.", "By our own rule, a cell is partly crystallised if its cations' strongest Bragg peak is over half a perfect crystal's. Glassy ones have 0.15 to 0.4 of it, and some lie between.", "The hybrid's gaps of these glasses can miss those of real films by about 2 eV either way. Silica's is 9.9 eV against a measured 8.9 (Afanas'ev and Stesmans, 2000)."], "this_stack": {"electron_barrier_ev": 2.936, "hole_barrier_ev": 2.542, "r2scan_gap_at_one_k_point_ev": 0.86}, "mean_of_all_stacks": {"electron_barrier_ev": 2.698, "hole_barrier_ev": 2.779, "percent_with_a_gap": 90.0}, "partly_crystallised": false, "strongest_bragg_peak_of_the_cations": 0.155, "mean_atom_of_the_channel_faces": {"bonds_to_insulator_anions": 2.062, "bonds_to_insulator_cations": 0.0, "bonds_along_the_face": 0.0, "share_with_under_four_bonds": 0.0}, "largest_force_left_ev_angstrom": 0.095, "quench_ps": 14.1, "structure_from_learned_potential": {"lattice_angstrom": [[11.361, 0.0, 0.0], [0.0, 11.361, 0.0], [0.0, 0.0, 32.194]], "sites_fractional": [["Ge", 0.0357, 0.0225, 0.4454], ["Ge", 0.2331, 0.2371, 0.4371], ["Ge", 0.0274, 0.5209, 0.4433], ["Ge", 0.2217, 0.741, 0.4443], ["Ge", 0.5353, 0.0292, 0.4397], ["Ge", 0.7573, 0.2322, 0.4419], ["Ge", 0.5226, 0.5249, 0.4506], ["Ge", 0.7163, 0.7474, 0.4403], ["Ge", 0.1253, 0.3804, 0.3955], ["Ge", 0.3821, 0.13, 0.3977], ["Ge", 0.1265, 0.88, 0.3975], ["Ge", 0.3701, 0.621, 0.4033], ["Ge", 0.6323, 0.381, 0.4037], ["Ge", 0.889, 0.122, 0.397], ["Ge", 0.6188, 0.8792, 0.3931], ["Ge", 0.8699, 0.6255, 0.4025], ["Ge", 0.0015, 0.2536, 0.3525], ["Ge", 0.2564, 0.0014, 0.3539], ["Ge", 0.9957, 0.7513, 0.3556], ["Ge", 0.2542, 0.5015, 0.3536], ["Ge", 0.5053, 0.2584, 0.3552], ["Ge", 0.7556, 0.0016, 0.353], ["Ge", 0.4915, 0.7463, 0.3544], ["Ge", 0.7526, 0.5008, 0.3554], ["Ge", 0.125, 0.125, 0.3088], ["Ge", 0.375, 0.375, 0.3088], ["Ge", 0.125, 0.625, 0.3088], ["Ge", 0.375, 0.875, 0.3088], ["Ge", 0.625, 0.125, 0.3088], ["Ge", 0.875, 0.375, 0.3088], ["Ge", 0.625, 0.625, 0.3088], ["Ge", 0.875, 0.875, 0.3088], ["Ge", 0.0, 0.0, 0.2647], ["Ge", 0.25, 0.25, 0.2647], ["Ge", 0.0, 0.5, 0.2647], ["Ge", 0.25, 0.75, 0.2647], ["Ge", 0.5, 0.0, 0.2647], ["Ge", 0.75, 0.25, 0.2647], ["Ge", 0.5, 0.5, 0.2647], ["Ge", 0.75, 0.75, 0.2647], ["Ge", 0.125, 0.375, 0.2206], ["Ge", 0.375, 0.125, 0.2206], ["Ge", 0.125, 0.875, 0.2206], ["Ge", 0.375, 0.625, 0.2206], ["Ge", 0.625, 0.375, 0.2206], ["Ge", 0.875, 0.125, 0.2206], ["Ge", 0.625, 0.875, 0.2206], ["Ge", 0.875, 0.625, 0.2206], ["Ge", 0.0, 0.25, 0.1764], ["Ge", 0.25, 0.0, 0.1764], ["Ge", 0.0, 0.75, 0.1764], ["Ge", 0.25, 0.5, 0.1764], ["Ge", 0.5, 0.25, 0.1764], ["Ge", 0.75, 0.0, 0.1764], ["Ge", 0.5, 0.75, 0.1764], ["Ge", 0.75, 0.5, 0.1764], ["Ge", 0.125, 0.125, 0.1323], ["Ge", 0.375, 0.375, 0.1323], ["Ge", 0.125, 0.625, 0.1323], ["Ge", 0.375, 0.875, 0.1323], ["Ge", 0.625, 0.125, 0.1323], ["Ge", 0.875, 0.375, 0.1323], ["Ge", 0.625, 0.625, 0.1323], ["Ge", 0.875, 0.875, 0.1323], ["Ge", 0.9969, 0.0023, 0.0863], ["Ge", 0.2476, 0.2519, 0.0883], ["Ge", 0.0047, 0.4973, 0.0883], ["Ge", 0.245, 0.7524, 0.0855], ["Ge", 0.5047, 0.9994, 0.0886], ["Ge", 0.7493, 0.2483, 0.0899], ["Ge", 0.4909, 0.5057, 0.087], ["Ge", 0.7499, 0.7549, 0.0853], ["Ge", 0.1454, 0.3938, 0.0428], ["Ge", 0.38, 0.1257, 0.0469], ["Ge", 0.1248, 0.8846, 0.0399], ["Ge", 0.3634, 0.6244, 0.0385], ["Ge", 0.6177, 0.3709, 0.0492], ["Ge", 0.8664, 0.1264, 0.0429], ["Ge", 0.6288, 0.8889, 0.0398], ["Ge", 0.8801, 0.6248, 0.0441], ["Ge", 0.9925, 0.2711, 0.0095], ["Ge", 0.2876, 0.9845, 0.9997], ["Ge", 0.003, 0.7497, 0.9972], ["Ge", 0.2355, 0.5569, 0.9756], ["Ge", 0.5038, 0.2494, 0.0014], ["Ge", 0.718, 0.0489, 0.9915], ["Ge", 0.4884, 0.77, 0.9999], ["Ge", 0.7588, 0.4747, 0.0078], ["Al", 0.0323, 0.7823, 0.7927], ["O", 0.7219, 0.5126, 0.627], ["O", 0.3165, 0.9876, 0.819], ["O", 0.6917, 0.9213, 0.7856], ["O", 0.651, 0.1967, 0.7259], ["Y", 0.667, 0.1315, 0.8873], ["O", 0.2603, 0.6346, 0.6392], ["O", 0.6393, 0.0063, 0.6576], ["O", 0.4988, 0.4075, 0.8717], ["O", 0.8826, 0.0327, 0.6336], ["O", 0.1029, 0.7065, 0.8367], ["Y", 0.4724, 0.2426, 0.7034], ["Y", 0.6144, 0.6284, 0.6676], ["O", 0.9146, 0.871, 0.8106], ["O", 0.1597, 0.4435, 0.9496], ["O", 0.4928, 0.7895, 0.6406], ["O", 0.1054, 0.4164, 0.7001], ["O", 0.6979, 0.5, 0.9579], ["Y", 0.2208, 0.1322, 0.656], ["O", 0.8323, 0.2344, 0.4892], ["Y", 0.8664, 0.7449, 0.7046], ["O", 0.8119, 0.2809, 0.6542], ["O", 0.8886, 0.1681, 0.5641], ["O", 0.839, 0.0781, 0.8626], ["O", 0.5648, 0.7193, 0.9553], ["O", 0.4954, 0.4691, 0.5016], ["O", 0.903, 0.5358, 0.7002], ["Y", 0.7661, 0.4948, 0.7529], ["O", 0.7753, 0.8366, 0.4797], ["O", 0.3084, 0.3231, 0.4725], ["Al", 0.4816, 0.0787, 0.5388], ["Y", 0.8955, 0.3832, 0.5373], ["O", 0.3633, 0.6123, 0.8013], ["O", 0.7646, 0.3341, 0.7952], ["Y", 0.4606, 0.9535, 0.6849], ["O", 0.7121, 0.3586, 0.5602], ["O", 0.9898, 0.9611, 0.4936], ["O", 0.6082, 0.1579, 0.9727], ["O", 0.8336, 0.8792, 0.5612], ["O", 0.9129, 0.5574, 0.8997], ["O", 0.3277, 0.8106, 0.8804], ["Y", 0.5029, 0.509, 0.9273], ["O", 0.7747, 0.7701, 0.6443], ["O", 0.0945, 0.0001, 0.5944], ["O", 0.06, 0.222, 0.6307], ["Y", 0.6558, 0.5477, 0.5634], ["Al", 0.8352, 0.9666, 0.7758], ["O", 0.277, 0.8114, 0.4891], ["Y", 0.9578, 0.8561, 0.6153], ["O", 0.5858, 0.5058, 0.7904], ["O", 0.2365, 0.2051, 0.8849], ["O", 0.0934, 0.1883, 0.8082], ["Y", 0.2885, 0.0107, 0.8856], ["O", 0.4894, 0.9905, 0.4903], ["Al", 0.6956, 0.386, 0.6574], ["O", 0.6249, 0.6142, 0.8853], ["O", 0.4229, 0.3359, 0.965], ["Y", 0.203, 0.8914, 0.5505], ["O", 0.6649, 0.1068, 0.4583], ["O", 0.3294, 0.605, 0.9339], ["Y", 0.7847, 0.0832, 0.6906], ["O", 0.5351, 0.7915, 0.8247], ["Y", 0.522, 0.8095, 0.8915], ["O", 0.4849, 0.5516, 0.6116], ["Y", 0.1676, 0.7375, 0.9029], ["Y", 0.1991, 0.7677, 0.6962], ["O", 0.4455, 0.6161, 0.7021], ["Y", 0.2317, 0.2643, 0.9473], ["O", 0.6437, 0.4487, 0.7025], ["O", 0.7719, 0.0254, 0.9414], ["O", 0.1821, 0.1624, 0.7196], ["O", 0.5942, 0.7414, 0.5607], ["O", 0.9984, 0.436, 0.7744], ["Al", 0.3828, 0.3617, 0.5162], ["O", 0.3842, 0.8741, 0.9774], ["Y", 0.6776, 0.4503, 0.8477], ["Y", 0.1573, 0.3161, 0.7573], ["O", 0.866, 0.931, 0.724], ["O", 0.1487, 0.849, 0.766], ["O", 0.595, 0.6643, 0.4664], ["Y", 0.9082, 0.7417, 0.5196], ["Y", 0.7088, 0.2014, 0.5956], ["O", 0.5806, 0.2955, 0.6383], ["Y", 0.906, 0.2234, 0.8268], ["O", 0.0213, 0.3484, 0.8655], ["O", 0.41, 0.1169, 0.656], ["Y", 0.7316, 0.7584, 0.8213], ["O", 0.2215, 0.3894, 0.8202], ["Y", 0.4249, 0.3603, 0.6048], ["O", 0.0351, 0.2331, 0.9579], ["Y", 0.5085, 0.6731, 0.7615], ["Y", 0.6631, 0.878, 0.6046], ["Y", 0.1738, 0.5762, 0.5767], ["O", 0.9149, 0.7934, 0.9546], ["O", 0.7728, 0.3061, 0.8853], ["O", 0.1254, 0.6774, 0.9701], ["O", 0.3553, 0.3634, 0.7448], ["Y", 0.2508, 0.0169, 0.7539], ["O", 0.022, 0.4639, 0.5889], ["Y", 0.9187, 0.3777, 0.9221], ["Al", 0.6976, 0.2034, 0.7768], ["O", 0.8344, 0.1213, 0.7721], ["Al", 0.3986, 0.6843, 0.615], ["O", 0.8238, 0.5786, 0.5329], ["O", 0.0047, 0.4434, 0.488], ["O", 0.3269, 0.732, 0.568], ["O", 0.1766, 0.6072, 0.7309], ["Al", 0.154, 0.2786, 0.8477], ["O", 0.2595, 0.9486, 0.6856], ["O", 0.0305, 0.7737, 0.6694], ["O", 0.3042, 0.4366, 0.5557], ["O", 0.4375, 0.0765, 0.7423], ["O", 0.6322, 0.0549, 0.5573], ["Y", 0.4051, 0.4347, 0.8096], ["O", 0.3846, 0.9685, 0.5577], ["O", 0.5083, 0.0011, 0.8816], ["Y", 0.772, 0.6664, 0.9267], ["O", 0.8105, 0.5773, 0.8193], ["O", 0.1069, 0.9144, 0.8985], ["O", 0.6946, 0.6794, 0.7336], ["Al", 0.0339, 0.5385, 0.7323], ["Y", 0.4599, 0.8056, 0.5215], ["O", 0.32, 0.3339, 0.6563], ["O", 0.9687, 0.6704, 0.7627], ["O", 0.1434, 0.1288, 0.4628], ["Y", 0.8088, 0.0331, 0.5152], ["Y", 0.9077, 0.9369, 0.8992], ["O", 0.7544, 0.8193, 0.8846], ["O", 0.8758, 0.3749, 0.9917], ["Y", 0.9789, 0.392, 0.6498], ["O", 0.0652, 0.7506, 0.5639], ["O", 0.3998, 0.8413, 0.7519], ["Y", 0.994, 0.5359, 0.8326], ["Y", 0.2985, 0.4956, 0.6942], ["O", 0.4441, 0.2331, 0.5436], ["O", 0.1006, 0.6526, 0.4656], ["Y", 0.514, 0.9893, 0.8014], ["Al", 0.9846, 0.1144, 0.6031], ["O", 0.2669, 0.0714, 0.9553], ["Y", 0.2968, 0.7829, 0.81], ["O", 0.6117, 0.1555, 0.8191]]}, "structure_after_r2scan": {"lattice_angstrom": [[11.361, 0.0, 0.0], [0.0, 11.361, 0.0], [0.0, 0.0, 32.194]], "sites_fractional": [["Ge", 0.034, 0.0221, 0.4441], ["Ge", 0.2319, 0.2368, 0.436], ["Ge", 0.0253, 0.5208, 0.4422], ["Ge", 0.2206, 0.7404, 0.4433], ["Ge", 0.5335, 0.0276, 0.4386], ["Ge", 0.7539, 0.2308, 0.441], ["Ge", 0.5214, 0.5242, 0.4494], ["Ge", 0.7168, 0.7454, 0.4394], ["Ge", 0.1237, 0.3802, 0.395], ["Ge", 0.3808, 0.13, 0.3971], ["Ge", 0.1268, 0.8796, 0.3967], ["Ge", 0.3684, 0.6198, 0.4036], ["Ge", 0.6315, 0.3812, 0.4033], ["Ge", 0.8857, 0.1226, 0.3967], ["Ge", 0.618, 0.8771, 0.393], ["Ge", 0.8692, 0.6245, 0.4017], ["Ge", 0.0003, 0.2524, 0.3518], ["Ge", 0.2561, 0.0012, 0.3529], ["Ge", 0.9958, 0.751, 0.3548], ["Ge", 0.2534, 0.5004, 0.3529], ["Ge", 0.5047, 0.2576, 0.3544], ["Ge", 0.7543, 0.0006, 0.3524], ["Ge", 0.4908, 0.7448, 0.3538], ["Ge", 0.7519, 0.5, 0.3544], ["Ge", 0.125, 0.125, 0.3088], ["Ge", 0.375, 0.375, 0.3088], ["Ge", 0.125, 0.625, 0.3088], ["Ge", 0.375, 0.875, 0.3088], ["Ge", 0.625, 0.125, 0.3088], ["Ge", 0.875, 0.375, 0.3088], ["Ge", 0.625, 0.625, 0.3088], ["Ge", 0.875, 0.875, 0.3088], ["Ge", 0.0, 0.0, 0.2647], ["Ge", 0.25, 0.25, 0.2647], ["Ge", 0.0, 0.5, 0.2647], ["Ge", 0.25, 0.75, 0.2647], ["Ge", 0.5, 0.0, 0.2647], ["Ge", 0.75, 0.25, 0.2647], ["Ge", 0.5, 0.5, 0.2647], ["Ge", 0.75, 0.75, 0.2647], ["Ge", 0.125, 0.375, 0.2206], ["Ge", 0.375, 0.125, 0.2206], ["Ge", 0.125, 0.875, 0.2206], ["Ge", 0.375, 0.625, 0.2206], ["Ge", 0.625, 0.375, 0.2206], ["Ge", 0.875, 0.125, 0.2206], ["Ge", 0.625, 0.875, 0.2206], ["Ge", 0.875, 0.625, 0.2206], ["Ge", 0.0, 0.25, 0.1764], ["Ge", 0.25, 0.0, 0.1764], ["Ge", 0.0, 0.75, 0.1764], ["Ge", 0.25, 0.5, 0.1764], ["Ge", 0.5, 0.25, 0.1764], ["Ge", 0.75, 0.0, 0.1764], ["Ge", 0.5, 0.75, 0.1764], ["Ge", 0.75, 0.5, 0.1764], ["Ge", 0.125, 0.125, 0.1323], ["Ge", 0.375, 0.375, 0.1323], ["Ge", 0.125, 0.625, 0.1323], ["Ge", 0.375, 0.875, 0.1323], ["Ge", 0.625, 0.125, 0.1323], ["Ge", 0.875, 0.375, 0.1323], ["Ge", 0.625, 0.625, 0.1323], ["Ge", 0.875, 0.875, 0.1323], ["Ge", 0.9975, 0.001, 0.0864], ["Ge", 0.2465, 0.2532, 0.0881], ["Ge", 0.0028, 0.4981, 0.0883], ["Ge", 0.2465, 0.7509, 0.0856], ["Ge", 0.5046, 0.9995, 0.0889], ["Ge", 0.7501, 0.2475, 0.0901], ["Ge", 0.4911, 0.5051, 0.0872], ["Ge", 0.7497, 0.7556, 0.0858], ["Ge", 0.1435, 0.395, 0.0424], ["Ge", 0.3795, 0.1257, 0.0469], ["Ge", 0.1252, 0.8824, 0.0398], ["Ge", 0.3657, 0.6244, 0.0377], ["Ge", 0.6179, 0.3701, 0.0493], ["Ge", 0.8681, 0.1267, 0.0427], ["Ge", 0.6286, 0.8888, 0.0396], ["Ge", 0.8774, 0.625, 0.0436], ["Ge", 0.992, 0.2726, 0.0096], ["Ge", 0.2879, 0.9833, 0.9998], ["Ge", 0.0044, 0.7464, 0.9972], ["Ge", 0.2342, 0.5517, 0.9759], ["Ge", 0.5053, 0.2475, 0.0015], ["Ge", 0.7193, 0.0476, 0.992], ["Ge", 0.4888, 0.7705, 1.0], ["Ge", 0.7592, 0.4728, 0.0077], ["Al", 0.0327, 0.779, 0.7924], ["O", 0.724, 0.5088, 0.6262], ["O", 0.3175, 0.9842, 0.8189], ["O", 0.6915, 0.9176, 0.7857], ["O", 0.6526, 0.1955, 0.7252], ["Y", 0.6699, 0.1281, 0.8867], ["O", 0.2622, 0.631, 0.6384], ["O", 0.6387, 0.002, 0.6576], ["O", 0.5003, 0.4064, 0.8714], ["O", 0.8827, 0.0289, 0.6329], ["O", 0.1033, 0.7036, 0.8364], ["Y", 0.4717, 0.2391, 0.7031], ["Y", 0.616, 0.6258, 0.6666], ["O", 0.9139, 0.8665, 0.8098], ["O", 0.1594, 0.4406, 0.9481], ["O", 0.4937, 0.7874, 0.6396], ["O", 0.1065, 0.4129, 0.6994], ["O", 0.696, 0.4996, 0.9583], ["Y", 0.2203, 0.1275, 0.6558], ["O", 0.8286, 0.2351, 0.4882], ["Y", 0.8676, 0.7414, 0.7039], ["O", 0.8127, 0.2777, 0.6528], ["O", 0.8876, 0.1639, 0.5632], ["O", 0.8427, 0.0758, 0.8632], ["O", 0.5639, 0.7195, 0.9552], ["O", 0.4944, 0.4667, 0.5], ["O", 0.904, 0.5327, 0.6996], ["Y", 0.7655, 0.4925, 0.7522], ["O", 0.7762, 0.8335, 0.4788], ["O", 0.3072, 0.321, 0.4719], ["Al", 0.482, 0.0752, 0.5379], ["Y", 0.8965, 0.3827, 0.5365], ["O", 0.3637, 0.6099, 0.7997], ["O", 0.7662, 0.3316, 0.7945], ["Y", 0.4609, 0.9503, 0.6843], ["O", 0.7124, 0.3578, 0.5586], ["O", 0.9885, 0.9599, 0.4919], ["O", 0.6098, 0.1557, 0.9734], ["O", 0.8342, 0.8773, 0.56], ["O", 0.9117, 0.5537, 0.8992], ["O", 0.3279, 0.8069, 0.8804], ["Y", 0.5036, 0.5067, 0.9273], ["O", 0.776, 0.7678, 0.6431], ["O", 0.0931, 0.9974, 0.5932], ["O", 0.0597, 0.2185, 0.6302], ["Y", 0.6587, 0.5466, 0.563], ["Al", 0.8344, 0.9623, 0.7752], ["O", 0.2754, 0.8098, 0.4882], ["Y", 0.957, 0.8523, 0.6146], ["O", 0.5874, 0.5054, 0.7902], ["O", 0.2346, 0.2007, 0.8849], ["O", 0.0945, 0.186, 0.8078], ["Y", 0.2866, 0.0063, 0.8853], ["O", 0.4891, 0.9874, 0.4892], ["Al", 0.6966, 0.3825, 0.6569], ["O", 0.6259, 0.6122, 0.8851], ["O", 0.425, 0.3318, 0.9645], ["Y", 0.2033, 0.8886, 0.5504], ["O", 0.6621, 0.1058, 0.457], ["O", 0.3302, 0.6011, 0.9351], ["Y", 0.7843, 0.0804, 0.6898], ["O", 0.5338, 0.7885, 0.8242], ["Y", 0.5223, 0.8067, 0.8912], ["O", 0.4871, 0.5499, 0.6106], ["Y", 0.1682, 0.7331, 0.9031], ["Y", 0.1999, 0.766, 0.6965], ["O", 0.4473, 0.6141, 0.7011], ["Y", 0.2325, 0.2618, 0.9469], ["O", 0.6445, 0.4462, 0.7017], ["O", 0.7721, 0.0214, 0.9419], ["O", 0.1854, 0.1597, 0.7194], ["O", 0.5942, 0.7397, 0.5597], ["O", 0.0009, 0.4332, 0.7739], ["Al", 0.3829, 0.3588, 0.5154], ["O", 0.3834, 0.8731, 0.9775], ["Y", 0.6792, 0.4483, 0.8475], ["Y", 0.1596, 0.3136, 0.757], ["O", 0.8633, 0.9274, 0.7233], ["O", 0.1491, 0.8461, 0.7658], ["O", 0.5959, 0.6615, 0.4649], ["Y", 0.9098, 0.7402, 0.5185], ["Y", 0.7083, 0.2003, 0.594], ["O", 0.5819, 0.2931, 0.637], ["Y", 0.9069, 0.2206, 0.8263], ["O", 0.0229, 0.346, 0.8647], ["O", 0.4095, 0.1134, 0.6555], ["Y", 0.7313, 0.7546, 0.8212], ["O", 0.2248, 0.3855, 0.8201], ["Y", 0.4263, 0.3587, 0.604], ["O", 0.0361, 0.232, 0.9585], ["Y", 0.5091, 0.672, 0.7605], ["Y", 0.6625, 0.8766, 0.604], ["Y", 0.1743, 0.5737, 0.5766], ["O", 0.9183, 0.7897, 0.9541], ["O", 0.7752, 0.3035, 0.8847], ["O", 0.1263, 0.6736, 0.9705], ["O", 0.3568, 0.3615, 0.7445], ["Y", 0.2533, 0.013, 0.7538], ["O", 0.0237, 0.4608, 0.5882], ["Y", 0.9218, 0.3747, 0.9215], ["Al", 0.6993, 0.2009, 0.7761], ["O", 0.8349, 0.117, 0.772], ["Al", 0.3998, 0.6816, 0.6143], ["O", 0.8257, 0.5769, 0.5318], ["O", 0.0057, 0.4423, 0.4868], ["O", 0.3276, 0.7293, 0.5673], ["O", 0.1766, 0.6039, 0.7299], ["Al", 0.155, 0.2758, 0.8473], ["O", 0.2593, 0.9464, 0.6851], ["O", 0.0319, 0.7726, 0.6689], ["O", 0.3052, 0.4338, 0.5551], ["O", 0.4397, 0.0731, 0.7421], ["O", 0.6316, 0.0513, 0.5568], ["Y", 0.4071, 0.4331, 0.809], ["O", 0.384, 0.9654, 0.5564], ["O", 0.5115, 0.9978, 0.8808], ["Y", 0.7729, 0.6638, 0.927], ["O", 0.8112, 0.575, 0.8184], ["O", 0.108, 0.9095, 0.8985], ["O", 0.6954, 0.6769, 0.7324], ["Al", 0.0348, 0.535, 0.7317], ["Y", 0.4586, 0.8024, 0.5209], ["O", 0.3244, 0.3327, 0.656], ["O", 0.9703, 0.6674, 0.762], ["O", 0.1409, 0.1289, 0.4612], ["Y", 0.81, 0.0308, 0.5146], ["Y", 0.9087, 0.9331, 0.8993], ["O", 0.7563, 0.8157, 0.8844], ["O", 0.8763, 0.3755, 0.9908], ["Y", 0.9795, 0.3894, 0.6492], ["O", 0.0659, 0.7476, 0.563], ["O", 0.3967, 0.8381, 0.751], ["Y", 0.9943, 0.533, 0.8318], ["Y", 0.3001, 0.4932, 0.6937], ["O", 0.4451, 0.2299, 0.5424], ["O", 0.0989, 0.6526, 0.4638], ["Y", 0.5151, 0.9875, 0.8021], ["Al", 0.9838, 0.1113, 0.6026], ["O", 0.2656, 0.0687, 0.9552], ["Y", 0.2975, 0.78, 0.8099], ["O", 0.615, 0.1531, 0.8188]]}, "definitions": "The barrier for holes is the channel's valence edge less the insulator's, and that for electrons is the insulator's conduction edge less the channel's. By our own rule, the glass's valence edge passes over one filled level for every 20 anions, which in oxides usually puts it 0.2 to 0.7 eV under the highest, and with nitrogen can put it further. Its conduction edge passes over up to as many empty levels that are spread over fewer than ten atoms.", "run_times": ["r²SCAN and HSE06 on the channel's crystal in our DFT code (8 atoms): 44 s on 16 vCPUs (Intel Xeon).", "melt, quench and vibrations of the glass with PET-MAD, 6 runs (100 atoms): 1,628 to 1,835 s each on 4 vCPUs (AMD EPYC, Intel Xeon).", "r²SCAN relaxation of the glass in our DFT code, 6 runs (100 atoms): 88 to 340 s each on 16 vCPUs (AMD EPYC, Intel Xeon).", "levels of the glass in our DFT code, once with HSE06 and twice with dielectric-dependent PBE0, 6 runs (100 atoms): 212 to 380 s each on 16 vCPUs (AMD EPYC, Intel Xeon).", "melt and quench of the insulator on the channel with PET-MAD, 10 runs (229 atoms): 599 to 1,861 s each on 16 vCPUs (AMD EPYC, Intel Xeon).", "r²SCAN relaxation of the stack in our DFT code, 10 runs (229 atoms): 166 to 407 s each on 16 vCPUs (AMD EPYC, Intel Xeon)."]}